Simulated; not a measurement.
{"formula": "AcZrSbO6", "space_group": "P-31c", "property": "effective masses", "method": {"name": "r²SCAN without spin–orbit coupling or phonons, as the bare bands' conductivity masses, averaged over each edge's carriers at 300 K", "program": "The DFT code and BoltzTraP2 26.3.1"}, "notes": ["A carrier's mass is the harmonic mean over directions.", "The distance to the next band is the least at one k-point, among the states within 0.1 eV of the edge.", "Spin–orbit coupling on its heavy atoms can change the masses markedly.", "The remaining notes are on the crystal's structure and ground state.", "The gap in r²SCAN is typically 20 to 30% too narrow, by our tests."], "caution": "Some of these results are doubtful; see the notes after them.", "values": {"electron_mass_mₑ": 0.64, "electron_masses_by_direction_mₑ": {"in the ab plane": 0.51, "along c": 1.4}, "electron_density_of_states_mass_mₑ": 0.67, "effective_density_of_conduction_states_at_300_K_per_cm3": 1.4e+19, "conduction_bottom_at": "Γ", "distance_to_the_next_conduction_band_eV": 0.1, "hole_mass_mₑ": 4.3, "hole_masses_by_direction_mₑ": {"in the ab plane": 4.4, "along c": 4.2}, "hole_density_of_states_mass_mₑ": 6.3, "effective_density_of_valence_states_at_300_K_per_cm3": 4e+20, "valence_top_at": "Γ", "distance_to_the_next_valence_band_eV": 0.0}, "structure": {"cell": {"a": 5.448, "c": 10.641}, "sites": [["Ac", "2b", 0, 0, 0], ["Zr", "2c", "1/3", "2/3", 0.25], ["Sb", "2d", "2/3", "1/3", 0.25], ["O", "12i", 0.0155, 0.3818, 0.6449]], "relaxed_in": "r²SCAN", "starting_structure": "a calculated one from the Alexandria database"}, "ground_state": {"method": "r²SCAN", "program": "dft", "energy_above_hull_meV_per_atom": 35, "magnetic_order": "none"}, "notes_on_the_results": {"on_the_method": {"known_error": "We have no test on bands as narrow as its holes', whose masses depend strongly on the functional, and whose real carriers often hop as small polarons, while in our tests the electrons' masses of 12 semiconductors were 8% off HSE06's."}}, "run_times": {"this_property": ["r²SCAN single point with band energies (18 atoms, 48 k-points, bands at 35 k-points): 25 s on 4 vCPUs (Intel Xeon).", "r²SCAN single point with band energies, 5 runs (18 atoms, 48 k-points): from 11 s (bands at 41 k-points) to 55 s (bands at 320 k-points) on 16 vCPUs (Intel Xeon), summing to 2.8 min.", "BoltzTraP2, band interpolation and Boltzmann transport (18 atoms, 10 bands, 456 irreducible k-points): 17 s on 4 vCPUs (AMD EPYC).", "Together these used 47 vCPU-minutes."]}}